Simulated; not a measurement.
{"formula": "Hg2CdSeS2", "space_group": "Cmc2_1", "property": "surface energy and band edges", "of": {"face": "(0 1 0)", "termination": "Hg2CdSeS2, with Hg2CdSeS2 at 1.22 Å beneath it as cut"}, "method": {"name": "r²SCAN+rVV10 on a slab", "program": "dft"}, "notes": ["The cut breaks 4.6 Hg–S (2.55 Å) and 2.3 Cd–Se (2.64 Å) bonds per nm², for the two new faces together.", "The slab is bare and stoichiometric. A learned potential (PET-OMat) chose its cut and starting positions, from which r²SCAN+rVV10 relaxed it.", "The values leave out spin–orbit coupling."], "caution": "Some of these results are doubtful; see the notes after them.", "values": {"surface_energy_J_per_m2": null, "ionisation_energy_eV": null, "electron_affinity_eV": null}, "structure": {"cell": {"a": 12.642, "b": 7.3, "c": 6.891}, "sites": [["Hg", "8b", 0.1714, 0.1621, 0], ["Cd", "4a", 0, 0.3235, 0.4831], ["Se", "4a", 0, 0.3321, 0.8667], ["S", "8b", 0.1674, 0.1657, 0.371]], "relaxed_in": "r²SCAN+rVV10", "starting_structure": "a calculated one from the Alexandria database", "slab": {"atoms": 36, "thickness_A": 10.9, "surface_cell": {"a": 6.89, "b": 12.64, "gamma": 90.0}}}, "ground_state": {"method": "r²SCAN+rVV10", "program": "dft", "energy_above_hull_meV_per_atom": 43, "magnetic_order": "none"}, "notes_on_the_results": {"notes": ["More than 3.5 Å below the face, neighbouring atoms move 0.5 Å against each other as the slab relaxes, so it may no longer be a piece of this crystal. So its figures are unreliable, and none is given as a value.", "The remaining notes are on the crystal's structure and ground state.", "In r²SCAN+rVV10, a gap as narrow as this crystal's is often half the real one, or less."], "on_the_method": {"known_error": "None applies, since it gives no value."}}, "run_times": {"this_property": ["The learned potential PET-OMat, first guess at the structure, which DFT may not use (12 atoms): 10 s on 4 vCPUs (AMD EPYC).", "The learned potential PET-OMat, screening and relaxations of candidate slabs, 3 runs (at most 128 atoms): from 39 s (1 face) to 3.9 min (12 faces) on 16 vCPUs (Intel Xeon), summing to 5.2 min.", "r²SCAN+rVV10 relaxation in a fixed cell, 3 runs (16 k-points, cell with vacuum): from 5 s (24 atoms, 5 steps) to 6 s (36 atoms, 6 steps) on one H100 GPU, summing to 16 s.", "r²SCAN+rVV10 relaxation in a fixed cell, 4 runs (cell with vacuum): from 32 s (24 atoms, 16 k-points, 5 steps) to 1.7 min (36 atoms, 16 k-points, 7 steps) on 16 vCPUs (AMD EPYC), summing to 4.2 min.", "r²SCAN+rVV10 single point, 6 runs (cell with vacuum): from 17 s (24 atoms, 9 k-points) to 48 s (36 atoms, 20 k-points) on 16 vCPUs, summing to 3.4 min.", "r²SCAN+rVV10 single point, 7 runs: from 21 s (12 atoms, 120 k-points) to 1.7 min (36 atoms, 15 k-points, cell with vacuum) on 4 vCPUs, summing to 6.5 min.", "r²SCAN+rVV10 single point (36 atoms, 20 k-points, cell with vacuum): 4 s on one H100 GPU.", "r²SCAN+rVV10 single point with band energies, 3 runs (36 atoms, 20 k-points, cell with vacuum): from 75 s to 78 s (both of those: bands at 16 k-points) on 16 vCPUs (AMD EPYC), summing to 3.9 min.", "r²SCAN+rVV10 single point with band energies, 2 runs (12 atoms, bands at 1 k-point): 14 s (64 k-points) and 26 s (60 k-points) on 4 vCPUs.", "HSE06 single point (12 atoms, 60 k-points): 43 s on 16 vCPUs (Intel Xeon).", "HSE06 single point with band energies (12 atoms, 60 k-points, bands at 5 k-points): 64 s on 16 vCPUs (AMD EPYC).", "HSE06 single point, 3 runs (24 atoms, 9 k-points, cell with vacuum): 8.1 to 11 min each on 16 vCPUs (AMD EPYC), summing to 28 min.", "Together these used 13 vCPU-hours and 20 s of an H100.", "These runs were for 4 cuts of its faces together."]}}